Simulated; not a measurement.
{"formula": "C15H15Cl5Cu5N3S3", "space_group": "Cm", "property": "relaxed structure and formation energy", "method": {"name": "r²SCAN+rVV10", "program": "dft", "known_error": "On molecular and organic crystals with hydrogen in our tests, none with a Hubbard U, it put 14 formation energies 0.1 eV per atom below their measured enthalpies, and made volumes 5% too small, on average. Its competing phases and elements may have used any of our builds. Put on one zero, their energies agreed within 0.13 meV per atom in nine of ten, but about one magnetic run in fifty ended in another state."}, "notes": ["The hull is built from a list of measured and predicted phases of these elements, in the same method. Most of those were relaxed by a learned potential and then loosely by DFT, which in a few left the potential's cell as it was.", "In our tests the cohesive energies of 22 transition metals missed by 0.4 eV per atom on average, and a compound carries its elements' errors in proportion.", "The formation energy leaves out zero-point energy, which matters with so much hydrogen, and in our tests those of compounds rich in N–H bonds lay 0.06 to 0.19 eV per atom below their measured enthalpies.", "An organic compound can lie far above the hull and still keep, since its bonds change only over high barriers.", "The groups are judged by their atoms' distances, and leave out bonds to metals.", "A label such as N1 counts that element's sites, in the structure's order.", "Our list of phases has no other structure of this formula, so none was compared.", "r²SCAN binds monovalent Cu in halides too weakly against divalent Cu and the metal, by 0.3 to 0.5 eV for each Cu atom in our tests against measurement. So it makes the real CuCl, CuBr and CuI unstable, and halides with less Cu too stable.", "r²SCAN+rVV10 puts Cu's and Ag's filled d levels too high, so such a compound's gap is typically 0.6 to 1.1 eV too narrow, and can close."], "structure": {"cell": {"a": 10.654, "b": 20.522, "c": 5.275, "beta": 107}, "sites": [["N", "2a", 0, 0, 0], ["N", "4b", 0.0169, 0.2301, 0.3301], ["H", "2a", 0.0693, 0, 0.9009], ["H", "4b", 0.0181, 0.1909, 0.4514], ["H", "4b", 0.1515, 0.1851, 0.1748], ["H", "4b", 0.1674, 0.281, 0.8933], ["H", "4b", 0.3294, 0.3949, 0.2508], ["H", "4b", 0.3806, 0.123, 0.1966], ["H", "4b", 0.3814, 0.2226, 0.4742], ["H", "4b", 0.4954, 0.3997, -0.0033], ["Cu", "2a", 0.5032, 0, 0.061], ["Cu", "4b", 0.1904, 0.4086, 0.6488], ["Cu", "4b", 0.3326, 0.0626, 0.6409], ["C", "2a", 0.8156, 0, 0.2699], ["C", "4b", 0.0257, 0.3373, 0.0257], ["C", "4b", 0.0952, 0.2291, 0.1712], ["C", "4b", 0.1017, 0.282, 0.0162], ["C", "4b", 0.3625, 0.4413, 0.1962], ["C", "4b", 0.4409, 0.2182, 0.3404], ["C", "4b", 0.4424, 0.1643, 0.1883], ["C", "4b", 0.4554, 0.4427, 0.0619], ["S", "2a", 0.694, 0, 0.4351], ["S", "4b", 0.0338, 0.4074, 0.8429], ["Cl", "2a", 0.33, 0, 0.2697], ["Cl", "4b", 0.1519, 0.1054, 0.6812], ["Cl", "4b", 0.3167, 0.3226, 0.6618]], "relaxed_in": "r²SCAN+rVV10", "before_relaxation": {"source": "a measured one from the Crystallography Open Database", "space_group": "Cm", "cell": {"a": 10.894, "b": 20.828, "c": 5.325, "beta": 104.34}, "sites": [["N", "2a", 0, 0, 0], ["N", "4b", 0.0083, 0.2331, 0.3284], ["H", "2a", 0.0574, 0, 0.9146], ["H", "4b", 0.0056, 0.2001, 0.4242], ["H", "4b", 0.1411, 0.1983, 0.1737], ["H", "4b", 0.1497, 0.2853, 0.9139], ["H", "4b", 0.3362, 0.4037, 0.239], ["H", "4b", 0.3761, 0.1307, 0.1856], ["H", "4b", 0.3758, 0.2174, 0.4444], ["H", "4b", 0.4895, 0.4056, 0.0162], ["Cu", "2a", 0.512, 0, 0.0853], ["Cu", "4b", 0.1882, 0.4073, 0.6482], ["Cu", "4b", 0.3281, 0.0671, 0.6324], ["C", "2a", 0.819, 0, 0.275], ["C", "4b", 0.0191, 0.3394, 0.026], ["C", "4b", 0.0888, 0.2335, 0.176], ["C", "4b", 0.0945, 0.2858, 0.022], ["C", "4b", 0.367, 0.4429, 0.1976], ["C", "4b", 0.4306, 0.2163, 0.335], ["C", "4b", 0.4323, 0.1643, 0.185], ["C", "4b", 0.4574, 0.4438, 0.0637], ["S", "2a", 0.6975, 0, 0.4409], ["S", "4b", 0.0275, 0.4082, 0.8439], ["Cl", "2a", 0.3327, 0, 0.2793], ["Cl", "4b", 0.1502, 0.11, 0.6695], ["Cl", "4b", 0.3149, 0.323, 0.6656]]}}, "values": {"formation_energy_eV_per_atom": -0.202, "energy_above_hull_meV_per_atom": 190, "cohesive_energy_eV_per_atom": 4.58, "band_gap_eV": 1.62, "gap_is_direct": false, "least_direct_gap_eV": 1.74, "density_g_per_cm3": 2.49, "volume_Å3_per_atom": 11.99, "magnetic_order": "none", "covalent_groups_of_non_metals_per_formula_unit": {"C5H5NS": 3}, "dimensions_of_bonding": 1, "is_polar": true, "nearest_neighbours_Å": {"N–H": 1.02, "H–C": 1.08, "C–C": 1.37, "C–S": 1.75, "Cu–Cl": 2.18, "Cu–S": 2.18}, "neighbours": {"N1 and N2": "1 H at 1.02 Å and 2 C at 1.34 to 1.35 Å (C–N–C 122°)", "H1": "1 N at 1.02 Å, facing 2 Cl at 2.72 Å (N–H···Cl 126°)", "H2": "1 N at 1.02 Å, facing 1 Cl at 2.36 Å (N–H···Cl 143°)", "H3, H4, H5, H6, H7 and H8": "1 C at 1.08 Å", "Cu1": "3 S (2 at 2.29 and 1 at 2.38 Å), 1 Cl at 2.41 Å and 2 Cu at 2.74 Å [CuS₃Cl, with angles of 102, 112 and 118°]", "Cu2": "2 S at 2.19 and 2.20 Å and 1 Cl at 2.21 Å [CuS₂Cl trigonal plane]", "Cu3": "2 Cl at 2.18 and 2.34 Å, 1 S at 2.18 Å and 2 Cu at 2.57 and 2.74 Å [CuCl₂S, with angles of 109, 121 and 127°]", "C1 and C2": "2 C at 1.40 Å (118 to 119° apart) and 1 S at 1.75 to 1.76 Å", "C3, C6 and C8": "1 H at 1.08 Å, 1 N at 1.34 to 1.35 Å and 1 C at 1.37 to 1.38 Å (N–C–C 120 to 121°)", "C4, C5 and C7": "1 H at 1.08 Å and 2 C at 1.37 to 1.40 Å (C–C–C 119 to 120°)", "S1 and S2": "1 C at 1.75 to 1.76 Å and 3 Cu at 2.18 to 2.38 Å", "Cl1": "3 Cu (2 at 2.34 and 1 at 2.41 Å)", "Cl2 and Cl3": "1 Cu at 2.18 to 2.21 Å"}, "lowest_mixture_of_other_formulas": [{"formula": "NH4Cl", "space_group": "P-43m", "share_of_atoms": 0.391, "formation_energy_eV_per_atom": -0.706, "structure_is_from": "the Materials Project"}, {"formula": "C", "share_of_atoms": 0.31}, {"formula": "Cu3S2Cl", "space_group": "Cc", "share_of_atoms": 0.174, "formation_energy_eV_per_atom": -0.413, "structure_is_from": "Alexandria"}, {"formula": "CH4", "space_group": "I-43m", "share_of_atoms": 0.082, "formation_energy_eV_per_atom": -0.258, "structure_is_from": "the Materials Project"}, {"formula": "Cu3Cl4", "space_group": "I-42m", "share_of_atoms": 0.025, "formation_energy_eV_per_atom": -0.725, "structure_is_from": "OQMD"}, {"formula": "Cu3S2", "space_group": "P-42_1m", "share_of_atoms": 0.018, "formation_energy_eV_per_atom": -0.267, "structure_is_by_analogy": true}], "energy_above_that_mixture_meV_per_atom": 190}, "measured": ["Measured at 298 K: a = 10.894 Å, b = 20.828 Å, c = 5.325 Å and β = 104.34° (Hao and Zhang, Crystal Growth & Design, 2008; COD 4503488). The relaxed volume is 5.8% smaller. In the measured cell, the relaxed fractional coordinates put every atom but H within 0.16 Å of its measured place, and every H within 0.29 Å. A measured place of H is often rough, above all where it was found with X-rays, which hardly see H and put it too near the atom that it is bonded to.", "Measured: volume 12.72 Å³/atom (298 K, diffraction)."], "notes_on_the_results": {"notes": ["DFT reaches this structure both by itself and after a learned potential has taken the relaxation's first steps. No distortion of lower symmetry was looked for, except any that an order of spins or orbitals brings, so the crystal may be unstable against one.", "Its volume ends 6% smaller than in the measured structure from which it began. The calculation leaves out thermal and zero-point expansion.", "Through its 3 S and 1 Cl, Cu1 shares corners with 8 Cu (Cu–S/Cl–Cu 75 to 124°). Through its 2 S and 1 Cl, Cu2 shares corners with 4 Cu (Cu–S–Cu 107 to 123°). Through its 1 S and 2 Cl, Cu3 shares corners with 4 Cu (Cu–Cl/S–Cu 67 to 124°). That count leaves out N and C.", "The strongest bonds, judged by their lengths, form chains, and the shortest contact between those is H–Cl at 2.36 Å. Between atoms other than H it is N–Cl at 3.24 Å.", "The formation energy is relative to N₂ molecules, H₂ molecules, fcc Cu, graphite, orthorhombic S₈ and Cl₂ molecules.", "No moments survive from a start with parallel spins.", "The band gap is indirect, from the zone-boundary point k = (0.5, 0.5, −0.5) to the zone-boundary point k = (0, 1, 0). The least direct gap lies at the zone-boundary point k = (0, 1, 0.5). Here k is in the reciprocal axes of the conventional cell."]}, "run_times": {"relaxation_and_ground_state": ["The learned potential PET-MAD, first guess at the structure, which DFT may not use (46 atoms): 25 s on 4 vCPUs (AMD EPYC).", "r²SCAN+rVV10 single point, 2 runs (46 atoms, 20 k-points, spin-polarised): 18 to 21 s each on 16 vCPUs (AMD EPYC).", "r²SCAN+rVV10 relaxation, 4 runs (46 atoms): from 23 s (12 k-points, 6 steps) to 47 s (20 k-points, 11 steps) on 16 vCPUs (AMD EPYC), summing to 2.0 min.", "r²SCAN+rVV10 single point with band energies, 3 runs (46 atoms, 20 k-points): from 19 s (bands at 29 k-points) to 35 s (bands at 58 k-points) on 16 vCPUs (AMD EPYC), summing to 78 s.", "Together these used 66 vCPU-minutes."]}}